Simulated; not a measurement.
{"formula": "Ca12Al14O33", "space_group": "I-4", "property": "the electronic and static permittivities, Born charges and optical vibrations at Γ", "method": {"name": "the dielectric response, starting from the crystal as relaxed in PBE0", "program": "our DFT code", "run_in": "PBE0", "as_run": ["Our DFT code calculated the response to a field and the vibrations at Γ by perturbation theory in PBE0, for the relaxed crystal. The force constants come from a coarser k-mesh than usual, and are corrected by the change that r²SCAN shows between the two."], "by_quantity": ["birefringence: PBE0, of the electrons alone, at long wavelengths; in size", "refractive index: PBE0, of the electrons alone, at long wavelengths"], "in_general": "Perturbation theory gives the electronic permittivity and, except in most magnets, the Born charges. Where it can't take the ground state's functional, another stands in. Harmonic vibrations give the ions' part. Against measurements, r²SCAN's electronic permittivity was typically 5% off (HSE06's 2%), at worst 31% high or 66% low, and the top frequency 3%. Across 120 crystals, r²SCAN's static permittivity was typically 4% off below 20, and 21% above. Our DFT code gives the electrons' response and force constants. A repeat uses VASP. Our own scripts take slopes where runs give only forces or Berry phases, impose symmetry and sum rules, find the modes, and apply Gonze and Lee's formulas.", "caveats": ["The real crystal has an extra oxide ion in a sixth of its cages, at random. This is an ordered model of it."]}, "notes": ["Our DFT code calculated the response to a field and the vibrations at Γ by perturbation theory in PBE0, for the relaxed crystal. The force constants come from a coarser k-mesh than usual, and are corrected by the change that r²SCAN shows between the two."], "caution": "Some of these results are doubtful; see the notes after them.", "structure": {"cell": {"a": 12.007, "c": 11.907}, "sites": [["Ca", "4e", 0, 0, 0.3223], ["Ca", "4f", 0, 0.5, 0.5142], ["Ca", "8g", 0.1115, 0.2468, 0.123], ["Ca", "8g", 0.1353, 0.7539, 0.6233], ["Al", "2a", 0, 0, 0], ["Al", "2c", 0, 0.5, 0.25], ["Al", "8g", 0.0166, 0.7693, 0.8568], ["Al", "8g", 0.0181, 0.7303, 0.3927], ["Al", "8g", 0.1259, 0.2504, 0.6256], ["O", "2b", 0, 0, 0.5], ["O", "8g", 0.0353, 0.1924, 0.7233], ["O", "8g", 0.0371, 0.308, 0.5251], ["O", "8g", 0.0577, 0.5972, 0.341], ["O", "8g", 0.0594, 0.8933, 0.9207], ["O", "8g", 0.0671, 0.3177, 0.9364], ["O", "8g", 0.0692, 0.1942, 0.3073], ["O", "8g", 0.1474, 0.7116, 0.8164], ["O", "8g", 0.1534, 0.7796, 0.4271]], "relaxed_in": "PBE0", "starting_structure": "a calculated one from the Alexandria database"}, "values": {"electronic_permittivity": 2.57, "static_permittivity": null, "refractive_index": 1.603, "birefringence": 0.005, "lowest_optical_vibration_at_Γ_in_cm⁻¹": 40, "highest_vibration_at_Γ_without_the_longitudinal_shift_in_cm⁻¹": 933, "highest_vibration_at_Γ_with_the_longitudinal_shift_in_cm⁻¹": 935}, "notes_on_the_results": {"notes": ["Electronic permittivity ε∞, with the ions held: 2.57 in the plane of a and b and 2.58 along c, with a mean of 2.57. Well below the gap and above the vibrations, the mean gives a refractive index of 1.603, and the birefringence is 0.005, with the higher index for a field along c.", "Born charges in e, as means over directions, with their range over an element's sites: Ca +2.17 to +2.26, Al +2.44 to +2.56, O −2.17 to −1.83.", "The static permittivity is too unsure to count as a result. It rests on a polar vibration so soft, at 40 cm⁻¹, that a small error in the forces would change it by more than a fifth. As calculated, the static permittivity would be 19.3 in the plane of a and b and 6.70 along c, with a mean of 15.1. The polar vibrations' mean frequency, weighted by what each adds and taken over inverse squares, is only roughly 49 cm⁻¹.", "Optical vibrations at Γ, without the longitudinal shift, run from 40 to 933 cm⁻¹, and number 174. The lowest one's kinetic energy is 77% O and 19% Ca, and the highest one's 74% O and 26% Al. With the field that a long polar wave brings, the highest frequency in any direction is 935 cm⁻¹."], "on_the_method": {"caveats": ["The static permittivity is too unsure to count as a result. It rests on a polar vibration so soft, at 40 cm⁻¹, that a small error in the forces would change it by more than a fifth."]}}, "run_times": {"this_calculation": ["Our DFT code, PBE0 DFPT Γ-point phonons with their ground state (59 atoms, 4 k-points): 2.5 h on 32 vCPUs (Intel Xeon).", "Our DFT code, r²SCAN DFPT Γ-point phonons with their ground state, 2 runs (59 atoms): 3.1 min (4 k-points) and 4.7 min (3×3×3 k-mesh) on 16 vCPUs.", "Our DFT code, PBE0 single point (59 atoms, 2×2×2 k-mesh): 39 s on 16 vCPUs (AMD EPYC).", "Our DFT code, PBE0 DFPT permittivity and Born charges with their ground state (59 atoms, 2×2×2 k-mesh): 25 min on 32 vCPUs (AMD EPYC).", "Together these used 97 vCPU-hours."]}}